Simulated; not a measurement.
{"material": "Al0.83Sc0.17N with Lu on 8.33% of the cation sites, stress-free", "wanted": "its permittivity, stiffness and piezoelectric constants", "series": ["Wurtzites with 4 Lu on cation sites, in a cell of 48 formula units, stress-free: the host changes", "Al0.83Sc0.17N with 4 X on cation sites, in a cell of 48 formula units, stress-free: the element X changes", "Al0.83Sc0.17N with n Lu on cation sites, in a cell of 48 formula units, stress-free: the number n changes"], "method": "Plane-wave PAW DFT in our DFT code, at 0 K, in a neutral periodic cell of 48 formula units, Al36Sc8Lu4N48, with a smooth cutoff centred at 570 eV (510 in HSE06). Structures were searched with the learned potential PET-MAD, and relaxed on the forces of r²SCAN+rVV10. The cations are in one fixed quasi-random arrangement. The cell's a and c are relaxed, and it keeps its hexagonal shape. Values in r²SCAN, PBEsol, LDA and HSE06 are each relaxed again in that functional, on its own lattice. Gaps are between the last filled and the first empty level on four k-points that include Γ, after a search for lower electronic states. Optical permittivities and Born charges are by perturbation theory, on k-points that our DFT code refines. The ions' harmonic response, the stiffness and the Berry phases are by finite differences on the k-point (¼, ¼, ¼), and in HSE06 on those four points.", "definitions": "Permittivities are relative and at fixed strain, stiffnesses are at fixed field, and piezoelectric constants are the proper ones. All are those of one domain, with no part from moving walls, hopping defects or a change of phase. Axis 3 is c, from a cation to the anion that it bonds along c, and the tensors are averaged about it. d33f = e33/C33 and e31f = e31 − e33·C13/C33 are a clamped film's, kt² = e33²/(e33² + ε₀·ε33·C33), and the sound speed is the longitudinal one at open circuit. The effective polar frequency is that at which one vibration with all the Born charges' strength would give the ions' part of the permittivity. The shifts are means along axis 3, for a field or a strain along it, and linearity is tested only there. Coordinations are Hoppe's effective ones.", "known_errors": ["Mean errors of r²SCAN+rVV10 against measurements at room temperature, with marks that were set beforehand: undoped wurtzites' stiffness, 5% on 15 values (mark 10%); undoped wurtzites' piezoelectric constants, 17% on 6 values (mark 20%); undoped wurtzites' static permittivity, 8% on 5 values (mark 15%); AlScN's stiffness, 5% on 14 values (mark 10%) and 8% on 6 changes with doping (mark 50%); AlScN's piezoelectric constants e, 10% on 11 values (mark 20%) and 22% on 2 changes with doping (mark 50%); AlScN's piezoelectric constants d, 13% on 7 values (mark 30%); d33 in wurtzite alloys other than AlScN, 57% on 4 values (mark 30%), which misses; their gain in d33, 37% on 6 changes with doping (mark 50%); AlN alloys' coupling, 36% on 7 values (mark 30%) and 65% on 2 changes with doping (mark 50%), which misses; AlN alloys' sound speed, 6% on 5 values (mark 7%) and 20% on 3 changes with doping (mark 50%); AlN alloys' static permittivity, 19% on 8 values (mark 20%); wurtzites' optical permittivity, 12% on 11 values (mark 10%) and 37% on 5 changes with doping (mark 50%), which misses.", "For AlN and its alloys alone, the sizes were off by these amounts: static permittivity −35 to +15% (9 values); constants e −13 to +24% (14 values); constants d −22 to +28% (9 values); coupling −4 to +94% (7 values); stiffness −16 to +14% (19 values); optical permittivity −6 to −3% (3 values).", "Most alloys' measured values are films' or resonators', and laboratories differ by up to about half, so that error may not all be the method's. Strained films, GaN's piezoelectric constants and hosts other than AlN, GaN and ZnO weren't checked against measurements.", "Against denser k-meshes, in three alloys, the semilocal permittivities, stiffnesses and e33 moved by 0.2% at most, and the shears' e by under 2%.", "In 8 polar cells VASP, along our DFT code's patterns of shifts, differed on average by 12.6% in the ions' part of ε33, 1.2% in e33 and 0.3% in C33.", "In 12 nitride alloys, the standard deviation between two or three quasi-random arrangements was 0 to 8% in e33, 1 to 12% in d33f and 0 to 5% in ε33."], "phases": {"wurtzite": {"static_permittivity_33": {"r²SCAN+rVV10": 11.83, "r²SCAN": 11.85, "PBEsol": 12.64, "LDA": 12.4, "HSE06": 11.76}, "static_permittivity_11": {"r²SCAN+rVV10": 9.01, "r²SCAN": 9.05, "PBEsol": 9.55, "LDA": 9.36, "HSE06": 8.88}, "optical_permittivity_33": {"r²SCAN+rVV10": 5.03, "r²SCAN": 5.0, "PBEsol": 5.5, "LDA": 5.43, "HSE06": 4.82}, "optical_permittivity_11": {"r²SCAN+rVV10": 4.81, "r²SCAN": 4.79, "PBEsol": 5.23, "LDA": 5.17, "HSE06": 4.61}, "e33_C_per_m2": {"r²SCAN+rVV10": 2.17, "r²SCAN": 2.1, "PBEsol": 2.28, "LDA": 2.39, "HSE06": 2.19}, "e31_C_per_m2": {"r²SCAN+rVV10": -0.72, "r²SCAN": -0.69, "PBEsol": -0.75, "LDA": -0.78, "HSE06": -0.72}, "e15_C_per_m2": {"r²SCAN+rVV10": -0.28, "r²SCAN": -0.27, "PBEsol": -0.29, "LDA": -0.3, "HSE06": -0.28}, "d33_pm_per_V": {"r²SCAN+rVV10": 14.3, "r²SCAN": 13.5, "PBEsol": 17.5, "LDA": 18.1, "HSE06": 14.6}, "d31_pm_per_V": {"r²SCAN+rVV10": -5.4, "r²SCAN": -5.1, "PBEsol": -6.6, "LDA": -6.8, "HSE06": -5.5}, "d15_pm_per_V": {"r²SCAN+rVV10": -2.7, "r²SCAN": -2.6, "PBEsol": -3.0, "LDA": -3.0, "HSE06": -2.7}, "d33f_pm_per_V": {"r²SCAN+rVV10": 8.69, "r²SCAN": 8.34, "PBEsol": 10.08, "LDA": 10.25, "HSE06": 8.85}, "e31f_C_per_m2": {"r²SCAN+rVV10": -1.84, "r²SCAN": -1.74, "PBEsol": -2.02, "LDA": -2.16, "HSE06": -1.85}, "thickness_coupling_kt2_percent": {"r²SCAN+rVV10": 15.3, "r²SCAN": 14.3, "PBEsol": 17.0, "LDA": 18.3, "HSE06": 15.7}, "C33_GPa": {"r²SCAN+rVV10": 250, "r²SCAN": 251, "PBEsol": 226, "LDA": 233, "HSE06": 247}, "C11_GPa": {"r²SCAN+rVV10": 320, "r²SCAN": 319, "PBEsol": 302, "LDA": 316, "HSE06": 321}, "C12_GPa": {"r²SCAN+rVV10": 149, "r²SCAN": 145, "PBEsol": 145, "LDA": 155, "HSE06": 148}, "C13_GPa": {"r²SCAN+rVV10": 128, "r²SCAN": 126, "PBEsol": 126, "LDA": 135, "HSE06": 128}, "C44_GPa": {"r²SCAN+rVV10": 103, "r²SCAN": 103, "PBEsol": 96, "LDA": 100, "HSE06": 104}, "sound_speed_along_c_km_per_s": {"r²SCAN+rVV10": 8.47, "r²SCAN": 8.47, "PBEsol": 8.16, "LDA": 8.24, "HSE06": 8.45}, "gap_eV": {"r²SCAN+rVV10": 4.02, "r²SCAN": 4.05, "PBEsol": 3.53, "LDA": 3.52, "HSE06": 4.86}, "lattice_constants_A": {"r²SCAN+rVV10": [3.235, 5.021], "r²SCAN": [3.239, 5.034], "PBEsol": [3.242, 5.014], "LDA": [3.217, 4.966], "HSE06": [3.239, 5.02]}, "what_explains_them_in_r²SCAN+rVV10": {"c_over_a": 1.552, "mean_u": 0.3908, "least_and_most_buckling_of_a_column_A": [0.32, 0.64], "volume_per_cation_site_A3": 22.76, "density_g_per_cm3": 4.11, "by_element": {"Al": {"coordination": 4.0, "bond_A": 1.906, "bader_charge_e": 2.49, "born_charge_11_33_e": [2.61, 2.73], "shift_against_N_pm_per_MV_per_cm": 0.25, "shift_against_N_pm_per_percent_of_strain": 0.96}, "Lu": {"coordination": 4.0, "bond_A": 2.141, "bader_charge_e": 1.92, "born_charge_11_33_e": [2.74, 3.12], "shift_against_N_pm_per_MV_per_cm": 0.37, "shift_against_N_pm_per_percent_of_strain": 2.3}, "Sc": {"coordination": 4.0, "bond_A": 2.074, "bader_charge_e": 1.88, "born_charge_11_33_e": [3.02, 3.28], "shift_against_N_pm_per_MV_per_cm": 0.44, "shift_against_N_pm_per_percent_of_strain": 2.35}, "N": {"coordination": 3.8, "bond_A": 1.935, "bader_charge_e": -2.34, "born_charge_11_33_e": [-2.69, -2.86]}}, "largest_shear_stress_that_the_held_shape_leaves_GPa": 0.6, "effective_polar_frequency_11_33_per_cm": [619, 516], "ions'_part_of_the_permittivity_33": {"linear": 6.8, "between fields of ±1 MV/cm": 6.79}, "with_the_ions_clamped": {"e33_C_per_m2": -0.49, "C33_GPa": 389}, "ions'_part_of_e33_C_per_m2": {"linear": 2.66, "between strains of ±0.5%": 2.66}}}}, "changes": {"from": "AlN with Sc on 16.7% of the cation sites, stress-free", "the wurtzite phase's static permittivity along c": {"r²SCAN+rVV10": 0.91, "r²SCAN": 0.91, "PBEsol": 0.98, "LDA": 0.99, "HSE06": 0.9, "methods_agree_on_the_sign": "yes"}, "the wurtzite phase's e33, in C/m²": {"r²SCAN+rVV10": 0.18, "r²SCAN": 0.18, "PBEsol": 0.2, "LDA": 0.21, "HSE06": 0.18, "methods_agree_on_the_sign": "yes"}, "the wurtzite phase's d33 with its plane clamped, in pm/V": {"r²SCAN+rVV10": 1.71, "r²SCAN": 1.63, "PBEsol": 2.09, "LDA": 2.15, "HSE06": 1.74, "methods_agree_on_the_sign": "yes"}, "the wurtzite phase's thickness coupling kt², in %": {"r²SCAN+rVV10": 2.7, "r²SCAN": 2.5, "PBEsol": 3.2, "LDA": 3.4, "HSE06": 2.8, "methods_agree_on_the_sign": "yes"}, "the wurtzite phase's C33, in GPa": {"r²SCAN+rVV10": -35, "r²SCAN": -36, "PBEsol": -34, "LDA": -36, "HSE06": -36, "methods_agree_on_the_sign": "yes"}}, "r²SCAN+rVV10_structure_of_the_wurtzite_phase": {"cell_A": [[9.706, 0.0, 0.0], [0.0, 11.207, 0.0], [0.0, 0.0, 10.041]], "fractional_positions": {"Al": "0.0048 0.0003 0.0016; 0.1657 0.2449 0.0056; 0.0000 0.1606 0.2506; 0.1631 0.4030 0.2537; 0.9960 0.9981 0.5008; 0.1614 0.2425 0.4977; 0.0008 0.1531 0.7501; 0.0067 0.4960 0.0065; 0.1673 0.7562 0.9973; 0.1639 0.9254 0.2496; 0.9984 0.5043 0.5043; 0.1603 0.7567 0.5074; 0.9979 0.6757 0.7545; 0.1639 0.9203 0.7531; 0.3282 0.0005 0.0040; 0.4953 0.2471 0.0017; 0.3339 0.1700 0.2490; 0.5032 0.4056 0.2576; 0.5039 0.2427 0.4990; 0.3323 0.1547 0.7520; 0.3285 0.4922 0.0171; 0.4973 0.7602 0.9998; 0.5034 0.9259 0.2517; 0.5053 0.7575 0.5047; 0.4980 0.9201 0.7511; 0.8385 0.2445 0.0019; 0.6663 0.1629 0.2524; 0.6712 0.9985 0.5038; 0.8341 0.2390 0.5016; 0.6669 0.1590 0.7482; 0.8365 0.7610 0.9957; 0.8325 0.9259 0.2528; 0.6678 0.5045 0.5084; 0.8347 0.7532 0.5093; 0.6690 0.6831 0.7499; 0.8386 0.9181 0.7492", "Lu": "0.1682 0.4087 0.7485; 0.0009 0.6736 0.2431; 0.8367 0.4108 0.7376; 0.6621 0.5038 0.9887", "Sc": "0.3320 0.0006 0.4913; 0.4963 0.4073 0.7388; 0.3351 0.6753 0.2382; 0.3320 0.5005 0.4764; 0.3356 0.6720 0.7476; 0.6677 0.0005 0.9917; 0.8328 0.4076 0.2541; 0.6648 0.6762 0.2504", "N": "0.9996 0.0016 0.1917; 0.1644 0.2417 0.1948; 0.9978 0.1608 0.4397; 0.1467 0.4060 0.4459; 0.0008 0.9950 0.6901; 0.1659 0.2235 0.6857; 0.0031 0.1632 0.9420; 0.1684 0.4121 0.9639; 0.0108 0.4886 0.1935; 0.1725 0.7729 0.1812; 0.9982 0.6692 0.4574; 0.1504 0.9139 0.4377; 0.0050 0.5208 0.6900; 0.1551 0.7611 0.6976; 0.0006 0.6662 0.9511; 0.1668 0.9199 0.9431; 0.3335 0.0057 0.2003; 0.5025 0.2452 0.1935; 0.3333 0.1809 0.4360; 0.5186 0.4068 0.4503; 0.3314 0.9940 0.6983; 0.4988 0.2261 0.6866; 0.3306 0.1634 0.9453; 0.4759 0.4062 0.9462; 0.3331 0.4829 0.2148; 0.5011 0.7715 0.1854; 0.3327 0.6878 0.4518; 0.5155 0.9157 0.4403; 0.3367 0.5037 0.6782; 0.5112 0.7633 0.6916; 0.3340 0.6613 0.9656; 0.4828 0.9176 0.9394; 0.6669 0.0040 0.1989; 0.8334 0.2320 0.1915; 0.6684 0.1620 0.4429; 0.8324 0.4135 0.4714; 0.6681 0.9956 0.6998; 0.8355 0.2224 0.6871; 0.6661 0.1812 0.9372; 0.8519 0.4073 0.9560; 0.6547 0.4967 0.2024; 0.8270 0.7723 0.1819; 0.6692 0.6688 0.4584; 0.8331 0.9165 0.4454; 0.6599 0.5194 0.7035; 0.8356 0.7564 0.6978; 0.6664 0.6935 0.9405; 0.8511 0.9186 0.9360"}}, "run_times": ["one phase's search with PET-MAD, and its r²SCAN+rVV10 relaxations in our DFT code (96 atoms): 210 s on 4 vCPUs (AMD EPYC).", "one phase's search with PET-MAD, and its r²SCAN+rVV10 relaxations in our DFT code (96 atoms): 141 s on 8 vCPUs (AMD EPYC).", "r²SCAN+rVV10 relaxations and responses to fields and strains, for 1 phase, in our DFT code (96 atoms): 662 s on 16 vCPUs (AMD EPYC).", "the phases relaxed again in r²SCAN, in our DFT code, with steps from PET-MAD (96 atoms): 30 s on 8 vCPUs (AMD EPYC).", "r²SCAN relaxations and responses to fields and strains, for 1 phase, in our DFT code (96 atoms): 437 s on 16 vCPUs (AMD EPYC).", "the phases relaxed again in PBEsol, in our DFT code, with steps from PET-MAD (96 atoms): 28 s on 8 vCPUs (AMD EPYC).", "PBEsol relaxations and responses to fields and strains, for 1 phase, in our DFT code (96 atoms): 284 s on 16 vCPUs (AMD EPYC).", "the phases relaxed again in LDA, in our DFT code, with steps from PET-MAD (96 atoms): 30 s on 8 vCPUs (AMD EPYC).", "LDA relaxations and responses to fields and strains, for 1 phase, in our DFT code (96 atoms): 256 s on 16 vCPUs (AMD EPYC).", "HSE06 relaxations and responses to fields and strains, for 1 phase, in our DFT code (96 atoms): 137 s on one H200."]}